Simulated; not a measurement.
{"formula": "Y3BiO7", "space_group": "P-1", "property": "point defect", "of": {"defect": "interstitial O"}, "method": {"name": "HSE06 supercell at one k-point, with the atoms held where r²SCAN left them after a search in PBEsol, and corrected for its size", "program": "VASP 6.6.1, with our DFT code for the band gap and the permittivities, and pydefect 0.10.1 for the correction"}, "notes": ["Charges from +2 to −2 were calculated, in a supercell of 66 atoms whose images lie 9.9 Å apart. There, at one mean-value k-point, away from Γ, VASP relaxed 17 defect structures with PBEsol, and then, with r²SCAN, the best at each charge that the defect held. A relaxation stops, often at its first step in the second functional, once it is predicted to gain under 4 meV more in the first or 8 meV in the second, and that gain is counted. One that runs out of steps may have up to 50 meV left. The size correction (after Kumagai and Oba) uses a static permittivity of 15 to 21 by axis.", "Only its likeliest places were calculated, so a lower one may have been missed. Only the nearest neighbours are listed, so longer bonds may be left out.", "The remaining notes are on the crystal's structure and ground state.", "The gap in r²SCAN is typically 20 to 30% too narrow, by our tests."], "caution": "Some of these results are doubtful; see the notes after them.", "values": {"host_band_gap_eV": 3.05, "stable_charges": null, "transition_levels": [{"charges": "+2/0", "above_valence_band_eV": 0.68, "below_conduction_band_eV": 2.37}, {"charges": "0/-2", "above_valence_band_eV": 2.02, "below_conduction_band_eV": 1.03}]}, "structure": {"cell": {"a": 6.497, "b": 6.488, "c": 7.643, "alpha": 73.1, "beta": 89.69, "gamma": 81.3}, "sites": [["Y", "2i", 0.2651, 0.4768, 0.3869], ["Y", "2i", 0.271, 0.4629, 0.8827], ["Y", "2i", 0.462, 0.9944, 0.2516], ["Bi", "1a", 0, 0, 0], ["Bi", "1b", 0, 0, 0.5], ["O", "2i", 0.0672, 0.6517, 0.6206], ["O", "2i", 0.0741, 0.6708, 0.0366], ["O", "2i", 0.1209, 0.9013, 0.2754], ["O", "2i", 0.2964, 0.0712, 0.5145], ["O", "2i", 0.2996, 0.0759, 0.9517], ["O", "2i", 0.4436, 0.3515, 0.1671], ["O", "2i", 0.4545, 0.3624, 0.6555]], "relaxed_in": "r²SCAN", "starting_structure": "a guess, made by putting other elements into another crystal's structure, and relaxing or resizing it with learned potentials"}, "ground_state": {"method": "r²SCAN", "program": "our DFT code", "energy_above_hull_meV_per_atom": 0, "magnetic_order": "none"}, "notes_on_the_results": {"notes": ["VASP then ran HSE06 on six of the defect's structures and on the perfect cell, with the atoms held. Those are the states that were stable in r²SCAN or might become so, and the hybrid hasn't tested any other charge. The valence-band top is the perfect cell's highest level, moved by r²SCAN's step from its k-point to the true top, and the gap of 3.0 eV is HSE06's by our DFT code. These values leave out spin–orbit coupling, which widens the ground state's gap by 0.04 eV.", "The study in r²SCAN has these doubts. A separate search, for the crystal's doping limits, found this defect lower, with a formation energy at the valence-band top of 7.76 eV at a charge of −3. So which charges are stable isn't settled, nor is any level or energy that this undercuts. The hybrid ran only on its structures, so a level beside a charge of −3 isn't settled here either.", "As the Fermi level rises through the gap, the defect's charge seems to go from +2 to 0, then −2. (+2/0) lies 0.68 eV above the valence-band top and 2.37 eV below the conduction-band bottom. It takes more than one electron at once (negative U), and there the charge +1 lies 0.47 eV higher. (0/−2) lies 2.02 eV above the valence-band top and 1.03 eV below the conduction-band bottom. It takes more than one electron at once (negative U), and there the charge −1 lies 0.41 eV higher.", "Counting from the valence-band top, the study from r²SCAN's energies, in the same gap, has (+2/0) at 0.72 eV; (0/−2) at 1.82 eV.", "At a charge of −2, it has 2 Bi at 2.14 to 2.20 Å, 2 Y at 2.32 to 2.36 Å and 5 O at 2.55 to 2.61 Å. At a charge of 0, it has 1 O at 1.47 Å, and one O atom has moved 0.7 Å away from it. At a charge of +2, it has 2 O at 1.48 Å.", "At a charge of +1, HSE06 leaves a force of 2.7 eV/Å, net of any in the perfect cell, on an atom of a localised state that misses being stable by 0.47 eV, so that state might gain up to some tenths of an eV by relaxing.", "In the study in r²SCAN, the last hole at a charge of +2 is bound hardly more deeply, if at all, than one that traps itself in the perfect crystal, which gains 0.78 eV with its self-interaction avoided. So it may belong or pass to the host, and that charge may not be stable. In such a compound of Bi, HSE06's gap may be too wide as well as too narrow, and the levels' depths err with it.", "The remaining notes are on the crystal's structure and ground state.", "Learned potentials relaxed some other structures of this formula and put them higher, and DFT didn't calculate them, so one may still be lower."], "on_the_method": {"known_error": "This sort of defect wasn't checked systematically, but donors' levels deeper than 0.1 eV were 0.3 eV from measured ones on average, and anion vacancies' 0.5 eV."}}, "run_times": {"this_property": ["Our DFT code, r²SCAN single point (22 atoms, 36 k-points): 11 s on 4 vCPUs (AMD EPYC).", "Our DFT code, HSE06 single point with band energies (22 atoms, 36 k-points, bands at 1 k-point): 3.3 min on 16 vCPUs (AMD EPYC).", "Our DFT code, r²SCAN single point with band energies (22 atoms, 75 k-points, bands at 4 k-points): 8 s on 16 vCPUs (AMD EPYC).", "Our DFT code, r²SCAN DFPT Γ-point phonons, permittivity and Born charges with their ground state (22 atoms, 60 k-points, further k-points of its own for the field's response): 93 s on 16 vCPUs (AMD EPYC).", "pydefect, finite-size charge corrections, 30 runs: 2 to 4 s each on 4 vCPUs, summing to 82 s.", "Its runs, timed or not, include those on the perfect crystal, and the semilocal search for the defect's structures."]}}